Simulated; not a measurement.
{"formula": "La3AgSiS7", "space_group": "P6_3", "property": "Raman spectrum", "method": {"name": "harmonic modes at Γ, from force constants, Born charges and Raman tensors by perturbation theory in r²SCAN, with Placzek's formula for a powder's areas at 532 nm and 300 K, off resonance", "program": "The DFT code, with our own scripts for the modes, their symmetries and their areas", "known_error": "In our tests on 40 insulators, half of 110 measured Raman lines were met within 1.4%, and nine in ten within 7%; the line of largest area was the one that is measured strongest in 8 of 10 crystals (whose spectra we took from memory), and no efficiency was set against a measured one."}, "notes": ["Strongest means of largest area. Widths aren't calculated, and a narrow line may stand taller.", "Only a few kinds of bond are examined in naming a mode's motion, so it may also stretch others.", "Stability away from Γ wasn't calculated.", "The remaining notes are on the crystal's structure and ground state.", "r²SCAN puts Cu's and Ag's filled d levels too high, so such a compound's gap is typically 0.6 to 1.1 eV too narrow, and can close."], "caution": "Some of these results are doubtful; see the notes after them.", "values": {"lines_allowed_by_symmetry": 34, "strongest_line_cm-1": 392, "strongest_line_percent_of_area": 20, "strongest_line_efficiency_1e-9_per_cm_per_sr": 290, "total_efficiency_1e-9_per_cm_per_sr": 1400, "lines": [{"frequency_cm-1": 35, "symmetry": "A", "area_percent_of_strongest": null, "kinetic_energy_and_motion": "Ag 84%"}, {"frequency_cm-1": 55, "symmetry": "A", "area_percent_of_strongest": "<1", "kinetic_energy_and_motion": "La 85%"}, {"frequency_cm-1": 74, "symmetry": "E1", "area_percent_of_strongest": 8, "kinetic_energy_and_motion": "La 86%"}, {"frequency_cm-1": 78, "symmetry": "E2", "area_percent_of_strongest": 8, "kinetic_energy_and_motion": "La 49%, Ag 37%"}, {"frequency_cm-1": 87, "symmetry": "E2", "area_percent_of_strongest": 3, "kinetic_energy_and_motion": "La 63%, Ag 18%, S 17%"}, {"frequency_cm-1": 89, "symmetry": "E1", "area_percent_of_strongest": "<1", "kinetic_energy_and_motion": "Ag 44%, La 43%"}, {"frequency_cm-1": 93, "symmetry": "E2", "area_percent_of_strongest": 3, "kinetic_energy_and_motion": "La 64%, Ag 24%"}, {"frequency_cm-1": 108, "symmetry": "E2", "area_percent_of_strongest": 2, "kinetic_energy_and_motion": "La 90%"}, {"frequency_cm-1": 114, "symmetry": "E1", "area_percent_of_strongest": 21, "kinetic_energy_and_motion": "La 48%, S 28%, Ag 19%"}, {"frequency_cm-1": 128, "symmetry": "A", "area_percent_of_strongest": 42, "kinetic_energy_and_motion": "S 63%, La 27%; shifts SiS₄ groups"}, {"frequency_cm-1": 135, "symmetry": "E1", "area_percent_of_strongest": 10, "kinetic_energy_and_motion": "S 45%, La 41%"}, {"frequency_cm-1": 139, "symmetry": "E2", "area_percent_of_strongest": 12, "kinetic_energy_and_motion": "S 59%, La 22%, Si 17%; shifts SiS₄ groups"}, {"frequency_cm-1": 151, "symmetry": "A", "area_percent_of_strongest": 9, "kinetic_energy_and_motion": "La 77%, S 22%"}, {"frequency_cm-1": 164, "symmetry": "A", "area_percent_of_strongest": 8, "kinetic_energy_and_motion": "S 77%, La 21%"}, {"frequency_cm-1": 165, "symmetry": "E1", "area_percent_of_strongest": 38, "kinetic_energy_and_motion": "S 92%"}, {"frequency_cm-1": 166, "symmetry": "E2", "area_percent_of_strongest": 22, "kinetic_energy_and_motion": "S 93%; turns SiS₄ groups"}, {"frequency_cm-1": 184, "symmetry": "E1", "area_percent_of_strongest": 35, "kinetic_energy_and_motion": "S 86%"}, {"frequency_cm-1": 189, "symmetry": "A", "area_percent_of_strongest": 15, "kinetic_energy_and_motion": "S 78%, La 22%"}, {"frequency_cm-1": 201, "symmetry": "E1", "area_percent_of_strongest": 31, "kinetic_energy_and_motion": "S 94%"}, {"frequency_cm-1": 205, "symmetry": "E2", "area_percent_of_strongest": 5, "kinetic_energy_and_motion": "S 96%"}, {"frequency_cm-1": 216, "symmetry": "E2", "area_percent_of_strongest": 5, "kinetic_energy_and_motion": "S 95%; bends SiS₄ groups"}, {"frequency_cm-1": 217, "symmetry": "A", "area_percent_of_strongest": 2, "kinetic_energy_and_motion": "S 94%; turns SiS₄ groups"}, {"frequency_cm-1": 224, "symmetry": "E2", "area_percent_of_strongest": 7, "kinetic_energy_and_motion": "S 94%"}, {"frequency_cm-1": 229, "symmetry": "E1", "area_percent_of_strongest": 11, "kinetic_energy_and_motion": "S 86%; bends SiS₄ groups"}, {"frequency_cm-1": 263, "symmetry": "E2", "area_percent_of_strongest": 2, "kinetic_energy_and_motion": "S 85%"}, {"frequency_cm-1": 273, "symmetry": "A", "area_percent_of_strongest": 22, "kinetic_energy_and_motion": "S 91%"}, {"frequency_cm-1": 275, "symmetry": "E1", "area_percent_of_strongest": 9, "kinetic_energy_and_motion": "S 89%; stretches Ag–S"}, {"frequency_cm-1": 292, "symmetry": "A", "area_percent_of_strongest": 14, "kinetic_energy_and_motion": "S 91%"}, {"frequency_cm-1": 299, "symmetry": "E2", "area_percent_of_strongest": 32, "kinetic_energy_and_motion": "S 91%; stretches Ag–S"}, {"frequency_cm-1": 302, "symmetry": "E1", "area_percent_of_strongest": 7, "kinetic_energy_and_motion": "S 91%"}, {"frequency_cm-1": 392, "symmetry": "A", "area_percent_of_strongest": 100, "kinetic_energy_and_motion": "S 100%; stretches Si–S symmetrically"}, {"frequency_cm-1": 489, "symmetry": "E1", "area_percent_of_strongest": 2, "kinetic_energy_and_motion": "Si 63%, S 37%; stretches Si–S antisymmetrically"}, {"frequency_cm-1": 506, "symmetry": "E2", "area_percent_of_strongest": 4, "kinetic_energy_and_motion": "Si 62%, S 38%; stretches Si–S antisymmetrically"}, {"frequency_cm-1": 542, "symmetry": "A", "area_percent_of_strongest": 2, "kinetic_energy_and_motion": "Si 62%, S 38%; stretches Si–S antisymmetrically"}], "optical_modes_by_where_symmetry_allows_them": {"Raman": "12E2", "Raman and infrared": "11A + 11E1", "neither Raman nor infrared": "12B"}, "mean_electronic_permittivity": 6.49}, "structure": {"cell": {"a": 10.497, "c": 5.817}, "sites": [["Ag", "2a", 0, 0, 0], ["La", "6c", 0.121, 0.3596, 0.0363], ["Si", "2b", "1/3", "2/3", 0.6251], ["S", "2b", "1/3", "2/3", 0.2638], ["S", "6c", 0.0868, 0.2637, 0.5243], ["S", "6c", 0.1194, 0.5935, 0.7659]], "relaxed_in": "r²SCAN", "starting_structure": "a measured one from the Crystallography Open Database"}, "ground_state": {"method": "r²SCAN", "program": "dft", "energy_above_hull_meV_per_atom": 0, "magnetic_order": "none"}, "notes_on_the_results": {"notes": ["Its lines under 50 cm⁻¹ aren't counted among the strongest, in the shares or in the efficiencies. They lie close to the laser's own line, and their areas go nearly as the inverse square of an unsure frequency. As calculated, and in percent of the strongest line above 50 cm⁻¹, the area is 2 at 35 cm⁻¹.", "In the vibration at 392 cm⁻¹, with the largest move of an atom taken as 0.1 Å, the first-order changes of length include +0.08 to +0.10 Å for Si–S (2.10 to 2.14 Å long, and changing most at 2.14) and −0.06 to 0.00 Å for La–S (2.92 to 3.15 Å long, and changing most at 3.10).", "For the three strongest lines above 50 cm⁻¹, the sites with at least 15% of the kinetic energy are: S3 (77%) and S1 (22%) in the A line at 392 cm⁻¹; S3 (38%) and La (27%) in the A line at 128 cm⁻¹; S3 (37%), S2 (28%) and S1 (27%) in the E1 line at 165 cm⁻¹. An element's sites are numbered in the structure's order.", "With a least direct gap of only 2.38 eV in r²SCAN, the Raman strengths are rough, and in our test a gap of 1.2 eV gave ZnO the wrong strongest line. They grow fast as a gap narrows, so any error in the gap shows in them, and a laser of 2.33 eV that is near the real gap, or above it, gives other strengths, by resonance.", "Polar modes are given at their transverse frequencies, with only the Raman area that is scattered within about 15 cm⁻¹ of those. Their longitudinal and oblique waves scatter at other frequencies, up to 560 cm⁻¹, and are left out of the lines, the total and the shares."]}, "run_times": {"this_property": ["r²SCAN DFPT Γ-point phonons, permittivity and Born charges with their ground state (24 atoms, 45 k-points, further k-points of its own for the field's response): 2.6 min on 16 vCPUs (AMD EPYC).", "r²SCAN DFPT Raman tensors and χ⁽²⁾ with their ground state (24 atoms, 36 k-points, further k-points of its own for the field's response): 4.3 min on 16 vCPUs (AMD EPYC).", "Together these used 1.8 vCPU-hours."]}}